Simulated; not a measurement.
{"series": "cyclo[CH(O)CHCHCHCHCH]* → CHCHCHCHCHCHO*, on the clean faces of conductors", "what_changes": "the face", "about": "These values are gathered from the members' own records, and the series may have further members that aren't given here. A pair of members is compared in the methods that have both. The methods disagree on it if two put it in opposite orders, each by more than any stated margin, and it's otherwise too close to tell if one is within that margin. Signs are counted likewise. A percentage is null where the mean size is within the margin. Agreement between methods doesn't show that they're right.", "quantities": [{"quantity": "the reaction's energy, in eV", "methods_and_checks": ["Plane-wave PAW DFT. rev-vdW-DF2 made the structures and vibrations, from starts that learned potentials proposed, and r²SCAN+rVV10, optB88-vdW and RPBE are single points on those structures. optB88-vdW is close kin to rev-vdW-DF2, so their agreement shows little, and RPBE has no dispersion, so it binds large fragments too weakly. A star marks what is adsorbed. Each fragment is alone in its cell on a clean face, where a film that grows is crowded and rough. Energies are electronic, with no zero-point energy unless they say so. Against 9 binding energies of H, O and small molecules on Ru, Rh and Ir, derived from measurements, the mean absolute error was 0.33 eV (29% of the mean size) in rev-vdW-DF2, 0.49 (43%) in r²SCAN+rVV10, 0.33 (29%) in optB88-vdW and 0.29 (25%) in RPBE. In rev-vdW-DF2, all of them were too strong. RPBE's error is mostly that of NH₃ and two alkanes, which it binds too weakly or not at all. In rev-vdW-DF2, 7 differences between them of over 0.2 eV (0.61 on average) were 25% off, and 100% had the right sign. So rev-vdW-DF2 missed our pass mark (0.2 eV and 25%, with differences under 50% off and 85% right in sign). Trends between faces are barely tested. No measured case had a halogen, a precursor or a large ligand, or was on Mo or a compound."], "members": [{"member": "Rh(100)", "rev-vdW-DF2": -0.31, "r²SCAN+rVV10": -0.35, "optB88-vdW": -0.32, "RPBE": -0.41}, {"member": "Rh(111)", "rev-vdW-DF2": -0.06, "r²SCAN+rVV10": -0.19, "optB88-vdW": 0.01, "RPBE": 0.05}], "agreement": {"margin": 0.05, "all methods but RPBE": {"on_each_member's_sign": {"agree": 1, "disagree": 0, "too_close_to_tell": 1}, "on_each_pair's_order": {"agree": 1, "disagree": 0}}, "all methods": {"on_each_member's_sign": {"agree": 1, "disagree": 0, "too_close_to_tell": 1}, "on_each_pair's_order": {"agree": 1, "disagree": 0}}, "r²SCAN+rVV10 against rev-vdW-DF2": {"on_each_member's_sign": {"agree": 2, "disagree": 0}, "on_each_pair's_order": {"agree": 1, "disagree": 0}, "mean_difference": -0.085, "mean_absolute_difference_as_percent_of_the_mean_size": 45.9, "mean_absolute_difference_in_changes_between_members_as_percent_of_their_mean_size": 36.0}, "optB88-vdW against rev-vdW-DF2": {"on_each_member's_sign": {"agree": 1, "disagree": 0, "too_close_to_tell": 1}, "on_each_pair's_order": {"agree": 1, "disagree": 0}, "mean_difference": 0.03, "mean_absolute_difference_as_percent_of_the_mean_size": 21.6, "mean_absolute_difference_in_changes_between_members_as_percent_of_their_mean_size": 32.0}, "RPBE against rev-vdW-DF2": {"on_each_member's_sign": {"agree": 1, "disagree": 0, "too_close_to_tell": 1}, "on_each_pair's_order": {"agree": 1, "disagree": 0}, "mean_difference": 0.005, "mean_absolute_difference_as_percent_of_the_mean_size": 56.8, "mean_absolute_difference_in_changes_between_members_as_percent_of_their_mean_size": 84.0}}}, {"quantity": "the barrier, as the rise from the reactants to the highest of them, the top and the products, in eV", "methods_and_checks": ["Plane-wave PAW DFT. rev-vdW-DF2 made the structures and vibrations, from starts that learned potentials proposed, and r²SCAN+rVV10, optB88-vdW and RPBE are single points on those structures. optB88-vdW is close kin to rev-vdW-DF2, so their agreement shows little, and RPBE has no dispersion, so it binds large fragments too weakly. A star marks what is adsorbed. Each fragment is alone in its cell on a clean face, where a film that grows is crowded and rough. Energies are electronic, with no zero-point energy unless they say so. Against 15 barriers of small molecules on Ru, Rh, Ir and NiAl, derived from measurements (three are those of functionals that match molecular beams, one of them RPBE), the mean absolute error was 0.41 eV (46% of the mean size) in rev-vdW-DF2, 0.50 (55%) in r²SCAN+rVV10, 0.35 (39%) in optB88-vdW and 0.16 (18%) in RPBE. On average rev-vdW-DF2 put the 7 from the gas 0.56 eV (77%) too low, the 5 splittings on the surface 0.29 eV (31%) too low and the 3 recombinations 0.28 eV (22%) too high. In rev-vdW-DF2, 29 differences between them of over 0.2 eV (0.87 on average) were 58% off, and 86% had the right sign. So rev-vdW-DF2 missed our pass mark (0.2 eV and 25%, with differences under 50% off and 85% right in sign). RPBE met it. Trends between faces are barely tested. No measured case had a halogen, a precursor or a large ligand, or was on Mo or a silicide."], "members": [{"member": "Rh(100)", "rev-vdW-DF2": 0.92, "r²SCAN+rVV10": 0.91, "optB88-vdW": 0.94, "RPBE": 0.84}, {"member": "Rh(111)", "rev-vdW-DF2": 0.89, "r²SCAN+rVV10": 0.92, "optB88-vdW": 0.91, "RPBE": 0.94}], "agreement": {"margin": 0.05, "all methods but RPBE": {"on_each_member's_sign": {"agree": 2, "disagree": 0}, "on_each_pair's_order": {"agree": 0, "disagree": 0, "too_close_to_tell": 1}}, "all methods": {"on_each_member's_sign": {"agree": 2, "disagree": 0}, "on_each_pair's_order": {"agree": 0, "disagree": 0, "too_close_to_tell": 1}}, "r²SCAN+rVV10 against rev-vdW-DF2": {"on_each_member's_sign": {"agree": 2, "disagree": 0}, "on_each_pair's_order": {"agree": 0, "disagree": 0, "too_close_to_tell": 1}, "mean_difference": 0.01, "mean_absolute_difference_as_percent_of_the_mean_size": 2.2, "mean_absolute_difference_in_changes_between_members_as_percent_of_their_mean_size": null}, "optB88-vdW against rev-vdW-DF2": {"on_each_member's_sign": {"agree": 2, "disagree": 0}, "on_each_pair's_order": {"agree": 0, "disagree": 0, "too_close_to_tell": 1}, "mean_difference": 0.02, "mean_absolute_difference_as_percent_of_the_mean_size": 2.2, "mean_absolute_difference_in_changes_between_members_as_percent_of_their_mean_size": null}, "RPBE against rev-vdW-DF2": {"on_each_member's_sign": {"agree": 2, "disagree": 0}, "on_each_pair's_order": {"agree": 0, "disagree": 0, "too_close_to_tell": 1}, "mean_difference": -0.015, "mean_absolute_difference_as_percent_of_the_mean_size": 7.2, "mean_absolute_difference_in_changes_between_members_as_percent_of_their_mean_size": null}}}]}